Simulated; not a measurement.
{"formula": "C15H13Cl3LuN3O", "space_group": "P-1", "property": "orbital make-up of the electronic states", "method": {"name": "r²SCAN+rVV10, with Löwdin's projections of the states", "program": "our DFT code", "known_error": "In our tests on 61 crystals, our DFT code and VASP agreed within 0.05 eV on a centre and 1 point on a share nine times in ten, but another choice of orbitals often changes a share by 10 to 60% of itself, and typically moves a centre by 0.1 eV, or by 0.3 for an early metal's d and 0.7 for a metal's p."}, "notes": ["Our DFT code projects the states on free atoms' orbitals, made orthogonal by Löwdin's method, and our own script averages over energy, so counts and shares are approximate.", "A shell's centre is the mean energy of the middle 80% of its filled states, over all its element's atoms, and its marks are the means around their 10% and 90% points. Its count includes its share of the bonds, so a formally empty shell has one too.", "What a shell has below the lowest energy that is counted, as in the 2s bands of N, O and F, is left out, so its count can be short.", "Energies are from the valence-band top, and states are counted down to −12 eV. A shell may have gaps between its marks, so its centre is a mean and needn't be a level. Weight in a distant band can pull a mark far out, and the centre too.", "The shares of the highest filled and the lowest empty state are means over any states that are degenerate with them. Those within 0.3 eV can differ, since a flatter band nearby can outweigh that state.", "The rest of the states lies in shells that aren't named, such as most elements' outer s, or in no orbital, as between the atoms. Most metals' empty p shells aren't projected on, so their neighbours' counts and shares take in part of that weight.", "The d shell of Lu is wide enough to take in part of the neighbours' states, so its weight in the filled states can be too high.", "r²SCAN puts Lu's filled 4f levels too high, so their centre is too shallow.", "These states are calculated without spin–orbit coupling, which would split Lu 4f.", "The remaining notes are on the crystal's structure and ground state.", "In a crystal of molecules, the gap in r²SCAN+rVV10 was typically 35 to 45% narrower than by G₀W₀ in our tests."], "structure": {"cell": {"a": 7.339, "b": 9.908, "c": 12.039, "alpha": 70.16, "beta": 83.58, "gamma": 73.43}, "sites": [["N", "2i", 0.0187, 0.2971, 0.3985], ["N", "2i", 0.139, 0.4313, 0.1824], ["N", "2i", 0.395, 0.2474, 0.0847], ["H", "2i", 0.002, 0.8946, 0.4679], ["H", "2i", 0.0114, 0.1438, 0.9709], ["H", "2i", 0.1173, 0.2536, 0.7652], ["H", "2i", 0.1889, 0.6932, 0.9234], ["H", "2i", 0.3603, 0.9171, 0.5093], ["H", "2i", 0.2446, 0.3551, 0.6211], ["H", "2i", 0.2482, 0.7715, 0.354], ["H", "2i", 0.3122, 0.0532, 0.5514], ["H", "2i", 0.3151, 0.5504, 0.84], ["H", "2i", 0.3417, 0.8915, 0.1192], ["H", "2i", 0.3685, 0.489, 0.4312], ["H", "2i", 0.4307, 0.959, 0.9052], ["H", "2i", 0.4759, 0.6281, 0.2488], ["Lu", "2i", 0.2804, 0.1721, 0.2918], ["C", "2i", 0.0241, 0.5208, 0.2388], ["C", "2i", 0.0304, 0.737, 0.0728], ["C", "2i", 0.0287, 0.3247, 0.8125], ["C", "2i", 0.0505, 0.5536, 0.645], ["C", "2i", 0.0562, 0.7751, 0.4998], ["C", "2i", 0.1435, 0.6449, 0.0132], ["C", "2i", 0.1903, 0.4747, 0.5854], ["C", "2i", 0.1954, 0.7043, 0.4354], ["C", "2i", 0.1985, 0.4922, 0.0716], ["C", "2i", 0.2622, 0.5509, 0.4785], ["C", "2i", 0.3254, 0.3891, 0.0149], ["C", "2i", 0.371, 0.4365, 0.8949], ["C", "2i", 0.4372, 0.8093, 0.084], ["C", "2i", 0.4872, 0.8479, 0.965], ["C", "2i", 0.4895, 0.3359, 0.8447], ["O", "2i", 0.2925, 0.0225, 0.485], ["Cl", "2i", 0.0486, 0.0679, 0.2282], ["Cl", "2i", 0.4403, 0.075, 0.6945], ["Cl", "2i", 0.4841, 0.7114, 0.655]], "relaxed_in": "r²SCAN+rVV10", "starting_structure": "a measured one from the Crystallography Open Database"}, "values": {"filled_shells": {"N 2p": {"electrons_per_atom": 3.6, "centre_eV": -4.11, "lower_mark_eV": -9.4, "upper_mark_eV": -1.4}, "H 1s": {"electrons_per_atom": 0.6, "centre_eV": -5.81, "lower_mark_eV": -9.8, "upper_mark_eV": -2.9}, "Lu 5d": {"electrons_per_atom": 1.3, "centre_eV": -2.12, "lower_mark_eV": -5.5, "upper_mark_eV": -0.9}, "Lu 4f": {"electrons_per_atom": 14.0, "centre_eV": -2.45, "lower_mark_eV": -2.5, "upper_mark_eV": -2.2}, "C 2p": {"electrons_per_atom": 2.8, "centre_eV": -4.85, "lower_mark_eV": -9.8, "upper_mark_eV": -1.2}, "O 2p": {"electrons_per_atom": 5.0, "centre_eV": -4.68, "lower_mark_eV": -7.8, "upper_mark_eV": -1.5}, "Cl 3p": {"electrons_per_atom": 5.6, "centre_eV": -1.04, "lower_mark_eV": -2.2, "upper_mark_eV": -0.5}}, "shares_within_0.3_eV_of_the_valence_band_top_percent": {"C 2p": 86, "Cl 3p": 10, "N 2p": 2, "the rest": 1}, "shares_within_0.3_eV_of_the_conduction_band_bottom_percent": {"C 2p": 65, "N 2p": 28, "Lu 5d": 2, "Cl 3p": 1, "the rest": 3}, "shares_of_the_highest_filled_state_percent": {"C 2p": 95, "Cl 3p": 3, "N 2p": 2}, "shares_of_the_lowest_empty_state_percent": {"C 2p": 63, "N 2p": 30, "Lu 5d": 3, "Cl 3p": 1, "the rest": 3}}, "ground_state": {"method": "r²SCAN+rVV10", "program": "our DFT code", "energy_above_hull_meV_per_atom": 193, "magnetic_order": "none"}, "run_times": {"this_property": ["Our DFT code, r²SCAN+rVV10 single point with density of states (72 atoms, 36 k-points, 280-point k-mesh for the density of states): 2.5 min on 16 vCPUs (AMD EPYC)."]}}